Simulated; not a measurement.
{"formula": "K2TeSe", "space_group": "Pnma", "property": "relaxed structure and formation energy", "method": {"name": "r²SCAN+rVV10", "program": "dft"}, "notes": ["A learned potential took the relaxation's first steps, and DFT finished it. No distortion of lower symmetry was looked for, except any that an order of spins or orbitals brings, so the crystal may be unstable against one.", "The values with spin–orbit coupling rest on a further run, with no atom moved. All the others leave it out.", "The hull is built from a list of measured and predicted phases of these elements, in the same method. Most of those were relaxed by a learned potential and then loosely by DFT, which in a few left the potential's cell as it was.", "The formation energy is relative to bcc K, trigonal Te and trigonal Se.", "Our list of phases has no other structure of this formula, so none was compared.", "The gap in r²SCAN+rVV10 is typically 20 to 30% too narrow, by our tests."], "values": {"formation_energy_eV_per_atom": -1.077, "energy_above_hull_meV_per_atom": 0, "cohesive_energy_eV_per_atom": 2.84, "band_gap_eV": 1.65, "gap_is_direct": false, "least_direct_gap_eV": 1.75, "density_g_per_cm3": 3.5, "volume_Å3_per_atom": 33.77, "magnetic_order": "none", "formation_energy_with_spin_orbit_eV_per_atom": -1.075, "band_gap_with_spin_orbit_eV": 1.63, "least_direct_gap_with_spin_orbit_eV": 1.72, "dimensions_of_bonding": 3, "is_polar": false, "nearest_neighbours_Å": {"Te–Se": 2.88, "K–Se": 3.25}, "neighbours": {"K": "3 Se (1 at 3.25 and 2 at 3.31 Å) and 4 Te (2 at 3.59, 1 at 3.65 and 1 at 3.69 Å)", "Te": "2 Se at 2.88 and 2.91 Å (179° apart) and 8 K (4 at 3.59, 2 at 3.65 and 2 at 3.69 Å)", "Se": "2 Te at 2.88 and 2.91 Å (106° apart) and 6 K (2 at 3.25 and 4 at 3.31 Å)"}, "shortest_distances_of_other_pairs_Å": {"K–K": 3.84}, "lowest_mixture_of_other_formulas": [{"formula": "K2TeSe2", "space_group": "Cmc2_1", "share_of_atoms": 0.556, "formation_energy_eV_per_atom": -0.977, "structure_is_from": "our own calculations"}, {"formula": "K5Te3", "space_group": "I4/m", "share_of_atoms": 0.37, "formation_energy_eV_per_atom": -1.177, "structure_is_from": "the Materials Project"}, {"formula": "K5Se3", "space_group": "I4/m", "share_of_atoms": 0.074, "formation_energy_eV_per_atom": -1.258, "structure_is_from": "the Materials Project"}], "energy_above_that_mixture_meV_per_atom": -5}, "structure": {"cell": {"a": 9.253, "b": 9.339, "c": 6.254}, "sites": [["K", "8d", 0.1255, 0.0441, 0.2491], ["Te", "4c", 0.1251, 0.25, 0.7461], ["Se", "4c", 0.375, 0.25, 0.4714]], "relaxed_in": "r²SCAN+rVV10", "before_relaxation": {"source": "a guess, made by putting other elements into another crystal's structure, and relaxing or resizing it with learned potentials", "space_group": "Pnma", "cell": {"a": 9.314, "b": 9.413, "c": 6.358}, "sites": [["K", "8d", 0.1252, 0.0463, 0.2472], ["Te", "4c", 0.1235, 0.25, 0.7454], ["Se", "4c", 0.3736, 0.25, 0.4823]]}}, "notes_on_the_results": {"notes": ["The relaxed crystal is itself among the listed phases, one built by analogy with a form of Rb₂TeSe.", "No moments survive from a start with parallel spins.", "The band gap is indirect, from Γ to a point near k = (0.33, 0, 0). At their nearest, the two edges' k-points lie 0.23 Å⁻¹ apart. The least direct gap lies at a point near k = (0, 0, 0.2). Here k is in the reciprocal axes of the conventional cell."], "on_the_method": {"known_error": "On compounds with a large volume per atom in our tests, it missed measured formation enthalpies by 0.06 eV per atom and volumes by 1.7% on average. Its competing phases and elements may have used any of our builds. Put on one zero, their energies agreed within 0.13 meV per atom in nine of ten, but about one magnetic run in fifty ended in another state."}}, "run_times": {"relaxation_and_ground_state": ["The learned potential PET-MAD, first guess at the structure, which DFT may not use (16 atoms): 12 s on 4 vCPUs (Intel Xeon).", "r²SCAN+rVV10 single point, 2 runs (16 atoms, 16 k-points): 10 s and 33 s (spin-polarised) on 4 vCPUs (Intel Xeon).", "r²SCAN+rVV10 single point (16 atoms, 72 k-points): 9 s on 16 vCPUs (Intel Xeon).", "r²SCAN+rVV10 relaxation (16 atoms, 16 k-points, 5 steps): 6 s on 16 vCPUs (AMD EPYC).", "r²SCAN+rVV10 single point with band energies, 2 runs (16 atoms, 16 k-points): 10 s (bands at 58 k-points) and 10 s (bands at 19 k-points) on 16 vCPUs (Intel Xeon).", "r²SCAN+rVV10+SOC single point with band energies (16 atoms, 16 k-points, bands at 15 k-points): 24 s on 16 vCPUs (Intel Xeon).", "Together these used 19 vCPU-minutes."]}}